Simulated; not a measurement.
{"formula": "CoV(PO4)2", "space_group": "P2_1/m", "property": "magnetic ground state among collinear orders", "method": {"name": "r²SCAN+U (U = 2.3 eV on Co and 1 eV on V)", "program": "dft", "known_error": "On oxides and halides with a U in our tests, it told rightly whether a magnet has a net moment or is an antiferromagnet in 158 of 184, missed measured ordered moments by 0.3 μB on average, and gave an order to 10 of 11 that really have none. Its competing phases and elements may have used any of our builds. Put on one zero, their energies agreed within 0.13 meV per atom in nine of ten, but about one magnetic run in fifty ended in another state."}, "notes": ["The moments are spins alone, and a site's is that within a sphere whose radius is about 0.4 of its atom's shortest bond.", "A label such as O3 counts that element's sites, in the structure's order.", "In our tests on oxides, the gap in r²SCAN with a U missed measured ones by 0.5 eV on average, and was about as often too wide as too narrow."], "caution": "Some of these results are doubtful; see the notes after them.", "values": {"magnetic_order": "antiferromagnetic", "kind_of_order_is_decided_in_this_method": false, "net_moment_μB_per_formula_unit": 0.0, "site_moments_μB": {"Co": [2.59, -2.59], "V": [0.79, -0.79], "O3": [0.05, -0.05]}, "list_of_orders": [{"order": "the ground state's order (spins opposed in all of the Co–V pairs at 3.75 Å, all of the V–V pairs at 5.29 Å and none of the Co–V pairs at 5.29 Å)", "energy_meV_per_magnetic_atom": -5.0}, {"order": "spins opposed in all of the Co–V pairs at 3.75 Å, none of the V–V pairs at 5.29 Å and half of the Co–V pairs at 5.29 Å", "energy_meV_per_magnetic_atom": -4.9}, {"order": "spins opposed in all of the Co–V pairs at 3.75 Å, all of the V–V pairs at 5.29 Å and half of the Co–V pairs at 5.29 Å", "energy_meV_per_magnetic_atom": -4.6}, {"order": "Co opposed to V (spins opposed in all of the Co–V pairs at 3.75 Å, none of the V–V pairs at 5.29 Å and all of the Co–V pairs at 5.29 Å)", "energy_meV_per_magnetic_atom": -4.5}, {"order": "parallel spins", "energy_meV_per_magnetic_atom": 0}]}, "structure": {"cell": {"a": 4.81, "b": 5.842, "c": 9.783, "beta": 91.32}, "sites": [["Co", "2e", 0.0512, 0.25, 0.2701], ["V", "2e", 0.4714, 0.25, 0.7747], ["P", "2e", 0.5853, 0.25, 0.0935], ["P", "2e", 0.8843, 0.25, 0.5987], ["O", "2e", 0.1952, 0.25, 0.6406], ["O", "2e", 0.2766, 0.25, 0.1035], ["O", "2e", 0.6555, 0.25, 0.9361], ["O", "2e", 0.8503, 0.25, 0.4474], ["O", "4f", 0.2712, 0.5496, 0.3279], ["O", "4f", 0.2679, 0.5407, 0.8395]], "relaxed_in": "r²SCAN+U (U = 2.3 eV on Co and 1 eV on V)", "starting_structure": "a calculated one from the Materials Project"}, "ground_state": {"method": "r²SCAN+U", "program": "dft", "energy_above_hull_meV_per_atom": 48}, "notes_on_the_results": {"notes": ["By their coarse meshes of k-points, the list's energies can be several meV off.", "The magnetic order is undecided, since the lowest states are too close to rank with confidence. One of them has a net moment of 2.0 μB per formula unit, and the values are for another. Spins are opposed in all of the Co–V pairs at 3.75 Å and in all at 3.87 Å. The spins form alternating (010) layers, 2.9 Å apart.", "This is the lowest state found from 16 collinear starts. The list's distances and energies, per Co or V atom, are from rougher runs with fewer k-points, on the structure relaxed from parallel spins. With the two compared states relaxed and with the full k-points, this state lies 5.3 meV per Co or V atom below parallel spins. The gap depends on the order: in r²SCAN+U and on the same k-points, another state, with a net moment of 2.0 μB per formula unit, has a gap that is 0.11 eV narrower. The list leaves out further states, from −3.2 up.", "The electrons with a U may settle in several states, and this is the lowest that a search found in this cell."]}}